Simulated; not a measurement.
{"formula": "ScMn4Ge6", "space_group": "I-42m", "property": "Bader charges", "method": {"name": "r²SCAN, with Bader's analysis of the density", "program": "our DFT code", "known_error": "In our tests on over 100 crystals, our DFT code's and VASP's mean charges of an element differed by 0.01 e in the median, and by about 0.3 e at most, in perchlorates, where our DFT code's match a calculation with all the electrons."}, "notes": ["A Bader charge is not an oxidation state: in a salt it's usually smaller, and in an alloy it also counts how the atoms share the space.", "Our own script averages the atoms' charges, and gives any maximum of the density on a bond between two like atoms of a non-metal or metalloid to those atoms.", "Electrons between the atoms, as in an electride, count as an atom's unless the density has a maximum there.", "The remaining notes are on the crystal's structure and ground state.", "r²SCAN can give a metal moments that are too large, or that the real one lacks, and can choose the wrong order."], "caution": "The crystal's structure or ground state is in some doubt; see the notes after the results.", "values": {"mean_charges_e": {"Sc": 1.59, "Mn": 0.14, "Ge": -0.36}, "mean_basin_volumes_Å3": {"Sc": 12.5, "Mn": 12.2, "Ge": 19.4}}, "structure": {"cell": {"a": 6.341, "c": 8.835}, "sites": [["Sc", "2a", 0, 0, 0], ["Mn", "8i", 0.1648, 0.1648, 0.4235], ["Ge", "4c", 0, 0.5, 0], ["Ge", "8i", 0.1873, 0.1873, 0.7059]], "relaxed_in": "r²SCAN", "starting_structure": "a calculated one from the Alexandria database"}, "ground_state": {"method": "r²SCAN", "program": "our DFT code", "energy_above_hull_meV_per_atom": 219, "magnetic_order": "antiferromagnetic"}, "notes_on_the_results": {"notes": ["The remaining notes are on the crystal's structure and ground state.", "In its magnetic order, a distortion shifts atoms by up to 0.04 Å, which is averaged out in the structure that is given."]}, "run_times": {"this_property": ["Our DFT code, r²SCAN single point with Bader charges (22 atoms, 256 k-points, spin-polarised): 2.3 min on 16 vCPUs (Intel Xeon)."]}}